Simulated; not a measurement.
{"formula": "Ba2Np3S8", "space_group": "C2/m", "property": "relaxed structure and formation energy", "method": {"name": "r²SCAN+rVV10", "program": "dft", "known_error": "On compounds of Pa to Cm in our tests, with or without rVV10, it missed over 50 measured formation enthalpies by 0.07 to 0.08 eV per atom and 147 volumes by 2.2% on average."}, "notes": ["A learned potential took the relaxation's first steps, and DFT finished it. No distortion of lower symmetry was looked for, except any that an order of spins or orbitals brings, so the crystal may be unstable against one.", "The hull is built from a list of measured and predicted phases of these elements, in the same method. Most of those were relaxed by a learned potential and then loosely by DFT, which in a few left the potential's cell as it was.", "In our tests the cohesive energies of Th to Cm missed by up to 1 eV per atom.", "A label such as Np1 counts that element's sites, in the structure's order.", "The formation energy is relative to bcc Ba, α-Np and orthorhombic S₈.", "Our list of phases has no other structure of this formula, so none was compared.", "A partly filled 5f shell has several states in r²SCAN, and a calculation can end in one that is up to 0.1 eV per atom above the lowest, with another gap and another ranking of the magnetic orders.", "The moments on neptunium are the spins alone, without the orbital moment, which opposes the spin and is usually as large or larger. The real moments on neptunium, and their order, may be quite different, or they may vanish.", "Neptunium has no stable isotope, so this crystal is radioactive.", "r²SCAN+rVV10 can choose the wrong magnetic order, or give one to a crystal that really has none."], "caution": "Some of these results are doubtful; see the notes after them.", "structure": {"cell": {"a": 14.728, "b": 8.197, "c": 6.961, "beta": 109.69}, "sites": [["Ba", "4i", 0.2753, 0, 0.8374], ["Np", "2a", 0, 0, 0], ["Np", "4h", 0, 0.257, 0.5], ["S", "4i", 0.1022, 0, 0.4075], ["S", "4i", 0.386, 0, 0.5259], ["S", "8j", 0.1073, 0.2219, 0.8955]], "relaxed_in": "r²SCAN+rVV10", "before_relaxation": {"source": "a calculated one from the Alexandria database", "space_group": "C2/m", "cell": {"a": 14.845, "b": 8.199, "c": 6.948, "beta": 109.45}, "sites": [["Ba", "4i", 0.2745, 0, 0.836], ["Np", "2a", 0, 0, 0], ["Np", "4h", 0, 0.2555, 0.5], ["S", "4i", 0.0992, 0, 0.4044], ["S", "4i", 0.3897, 0, 0.5304], ["S", "8j", 0.1059, 0.2207, 0.8942]]}}, "values": {"formation_energy_eV_per_atom": -2.019, "energy_above_hull_meV_per_atom": 79, "cohesive_energy_eV_per_atom": 5.39, "band_gap_eV": 0.97, "gap_is_direct": false, "least_direct_gap_eV": 0.98, "density_g_per_cm3": 5.21, "volume_Å3_per_atom": 30.43, "magnetic_order": "ferromagnetic", "kind_of_order_is_decided_in_this_method": false, "net_moment_μB_per_formula_unit": 9.0, "dimensions_of_bonding": 3, "is_polar": false, "nearest_neighbours_Å": {"Np–S": 2.65, "Ba–S": 3.08}, "neighbours": {"Ba": "6 S at 3.08 to 3.21 Å [BaS₆ trigonal prism]", "Np1": "6 S (4 at 2.67 and 2 at 2.73 Å) [NpS₆ octahedron, angles 83 to 97°]", "Np2": "6 S (2 at 2.65, 2 at 2.69 and 2 at 2.79 Å) [NpS₆ octahedron, angles 82 to 100°]", "S1": "3 Np (1 at 2.73 and 2 at 2.79 Å) and 1 Ba at 3.21 Å", "S2": "2 Np at 2.65 Å (97° apart) and 1 Ba at 3.12 Å", "S3": "2 Np at 2.67 and 2.69 Å (99° apart) and 2 Ba at 3.08 and 3.20 Å"}, "shortest_distances_of_other_pairs_Å": {"Np–Np": 3.98}, "lowest_mixture_of_other_formulas": [{"formula": "BaNp2S5", "space_group": "P2_1/c", "share_of_atoms": 0.615, "formation_energy_eV_per_atom": -2.062, "structure_is_by_analogy": true}, {"formula": "BaNpS3", "space_group": "Pnma", "share_of_atoms": 0.385, "formation_energy_eV_per_atom": -2.157, "structure_is_by_analogy": true}], "energy_above_that_mixture_meV_per_atom": 79}, "notes_on_the_results": {"notes": ["Through its 6 S, Ba shares edges with 2 Ba and 3 Np, and corners with 7 Np. Through its 6 S, Np1 shares edges with 2 Ba and 4 Np, and corners with 6 Ba. Through its 6 S, Np2 shares edges with 2 Ba and 4 Np, and corners with 4 Ba.", "The magnetic order is undecided, since the lowest states are too close to rank with confidence.", "The magnetic order is in doubt, since the runs that ranked the orders may have filled the orbitals differently.", "The band gap is indirect, from the zone-boundary point k = (0, 0, 0.5) to a point near k = (0, 0.6, 0). Both edges of the gap belong to the majority spin. The least direct gap within one spin lies at the zone-boundary point k = (0.5, 0.5, 0). r²SCAN puts the filled 5f levels of neptunium too high and the empty ones too low, so the real gap may be much wider than r²SCAN's. Here k is in the reciprocal axes of the conventional cell.", "Its bands and formation energy have no values with spin–orbit coupling, since the further runs for that didn't find the crystal's gap again, even without the coupling. In r²SCAN+rVV10 their gaps are 0.66 eV with it and none without it, on their own k-mesh."]}, "run_times": {"relaxation_and_ground_state": ["The learned potential PET-OMat, first guess at the structure, which DFT may not use (13 atoms): 7 s on 4 vCPUs (AMD EPYC).", "r²SCAN+rVV10 single point, 5 runs (13 atoms): from 63 s (32 k-points, light settings) to 8.6 min (32 k-points, spin-polarised, light settings) on 4 vCPUs (Intel Xeon), summing to 28 min.", "r²SCAN+rVV10 single point, 19 runs (spin-polarised): from 44 s (26 atoms, 16 k-points, light settings) to 6.1 min (26 atoms, 18 k-points, light settings) on 16 vCPUs, summing to 53 min.", "r²SCAN+rVV10 single point (52 atoms, 30 k-points, spin-polarised): 76 min on 32 vCPUs (Intel Xeon).", "r²SCAN+rVV10 relaxation (13 atoms, 48 k-points, spin-polarised, 7 steps): 10 min on 16 vCPUs (Intel Xeon).", "r²SCAN+rVV10 single point, with its SCF unconverged (52 atoms, 30 k-points, spin-polarised): 21 min on 16 vCPUs (AMD EPYC).", "r²SCAN+rVV10 single point with band energies, 3 runs (13 atoms, spin-polarised): from 42 s (32 k-points, bands at 17 k-points) to 2.5 min (120 k-points, bands at 36 k-points) on 16 vCPUs (AMD EPYC), summing to 5.6 min.", "r²SCAN+rVV10+SOC single point with band energies, 2 runs (13 atoms, 32 k-points): 7.6 min (with a search for the band edges over many further k-points) and 18 min (bands at 17 k-points) on 16 vCPUs.", "Together these used 73 vCPU-hours."]}}